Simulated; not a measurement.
{"formula": "MgCdSi2As4", "space_group": "I-4", "property": "band gap", "method": {"name": "HSE06, without phonons or spin–orbit coupling, but for the values that name the coupling", "program": "dft", "known_error": "In our tests on 150 semiconductors to which it gave 1 to 4 eV, HSE06 missed the measured gap by 0.3 eV on average, and was up to about 1 eV too narrow in ionic ones."}, "notes": ["HSE06's band edges were sought on its k-mesh, at points where the ground state's bands lie at or near their edges, and where its own levels pointed to a narrower gap. So a place that symmetry doesn't fix is usually taken from those bands, and is only rough.", "Coordinates of k are in the reciprocal axes of the conventional cell."], "structure": {"cell": {"a": 5.912, "c": 10.823}, "sites": [["Mg", "2a", 0, 0, 0], ["Cd", "2c", 0, 0.5, 0.25], ["Si", "2b", 0, 0, 0.5], ["Si", "2d", 0, 0.5, 0.75], ["As", "8g", 0.2114, 0.2535, 0.6229]], "relaxed_in": "r²SCAN", "starting_structure": "a calculated one from the Open Quantum Materials Database"}, "values": {"band_gap_eV": 1.88, "gap_type": "indirect, but nearly direct", "valence_top_at": "Γ", "conduction_bottom_at": "near k = (0, 0, 0.11)", "least_direct_gap_eV": 1.9, "least_direct_gap_at": "Γ", "band_gap_with_spin_orbit_eV": 1.83}, "ground_state": {"method": "r²SCAN", "program": "dft", "energy_above_hull_meV_per_atom": 0, "band_gap_eV": 1.58, "magnetic_order": "none"}, "notes_on_the_results": {"notes": ["At their nearest, the two edges' k-points lie 0.06 Å⁻¹ apart.", "The gap with spin–orbit coupling is HSE06's, less the 0.05 eV that the coupling takes from the gap in r²SCAN on this structure."]}, "run_times": {"this_property": ["HSE06 single point with band energies (8 atoms, 4×4×4 k-mesh, bands at 4 k-points): 3.0 min on 16 vCPUs (Intel Xeon).", "r²SCAN+SOC single point with band energies (8 atoms, 4×4×4 k-mesh, with a search for the band edges): 83 s on 16 vCPUs (Intel Xeon).", "Together these used 70 vCPU-minutes.", "Of these, the runs added for a study of the band edges with spin–orbit coupling used 22 vCPU-minutes."]}}